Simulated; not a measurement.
{"what": "Modifying a surface, as before an etch: added H, on bare diamond(100), with symmetric dimers (2×1)", "coverage": "4 H atoms in the cell, which is 4.0 per nm², or 1/4 for each (1×1) cell of the unreconstructed face", "series": "The coverage changes, through 2, 4, 8, 12, 16, 20 and 24 in the cell.", "method": "Plane-wave PAW DFT in our DFT code, with a smooth cutoff centred on 570 eV, a Γ-centred 3×3 mesh, a dipole correction, and Gaussian smearing of 0.02 eV, extrapolated to zero. Slabs and gases were relaxed in r²SCAN+rVV10. RPBE, rev-vdW-DF2 and HSE06 are single points on the r²SCAN+rVV10 structures and lattice, and of those only rev-vdW-DF2 has dispersion. The cell keeps the untreated lattice, so a modified layer can be strained. Energies have no zero-point, thermal or spin–orbit terms, and none is a barrier. Each slab's energy had a search for lower electronic states, spin-polarised ones included (a lighter one in HSE06). Each gas is the lowest of a few shapes, in each functional's own lowest spin, which needn't be the measured ground state.", "starting_surface": "C₁₂₈H₁₆, over 101.2 Å². The slab was cut from the bulk crystal, with 8 atomic layers and a back of H-ended dimers. The lowest 3 layers and their H are held. In r²SCAN+rVV10 this slab is slightly lower with weak magnetic moments, which may be an artefact of the functional.", "search": "Basin hopping with short anneals, on the learned potentials PET-MAD-XS and PET-MAD-S (1.6), which have no spin, tried 6,151 structures, with the added atoms on the surface, in its bonds and beneath it. The lowest structures with other added elements were also tried here, first on a learned potential. The surface's own atoms could move, but none was added or lost. A structure didn't count if a molecule had come off (but for a hydride that hydrogen bonds hold), if two like added atoms had bonded, if one lay among the held atoms, or if it stood over 6 Å above the starting top. DFT calculated 3 of them and relaxed 3, with PET-MAD-S choosing the optimiser's steps. The lowest in this cell needn't be the real surface's form, nor one that it can reach.", "known_errors": "This kind's check against measurements passed for structures, and missed for energies and levels. In r²SCAN+rVV10, 25 bond lengths of adatoms on metals, Si and Ge were off by a mean 1.3% (0.03 Å), and the commonest site was right in all 30 layers, though for I on Ni(100) the lowest structure was a rebuilt one, and not the measured overlayer. It overbound H, O, Cl and I on metals by a mean 12% of the bond to the free atom (0.41 eV in 14 cases, against a mark of 8%), and by 28% in the four with a halogen. On those 14, rev-vdW-DF2 erred by 12% and RPBE by 5%. They take the lowest calculated coverage, which can be below the measured one. In r²SCAN+rVV10, eight changes of a work function, ionisation energy or electron affinity were off by a mean 38% (0.51 eV, against a mark of 25%), and 11 of 12 measured signs were right. The largest error was 87% (2.6 eV), for O on diamond, where the search found a rebuilt layer that the real surface needn't have. No binding energy was checked on a semiconductor. Against nine measured enthalpies of reactions among main-group gases, the bare electronic energies were off by a mean 2% (0.16 eV) in r²SCAN+rVV10, 8% in RPBE, 5% in rev-vdW-DF2 and 2% in HSE06. Against four of tungsten's fluorides, which also lack spin–orbit coupling, r²SCAN+rVV10 overbound by a mean 7% (0.9 eV). Removal energies haven't been checked against measurements, and aren't etch rates. They can jump by several eV between coverages, with how well the hole heals. Of about 1,600 whose remaining atoms another calculation also reached, a fifth were over 10% lower with the rest in its lowest known form. RPBE's removal energies can be far below the others'. In one test each on Si, TiN and HfO₂, relaxing the slabs in RPBE at its own volume raised them by 1, 5 and 19% (up to 0.65 eV), which closed under a fifth of that difference. A second search, twice as hard and from another seed, ended over 0.05 eV a cell above or below the first in 3 of 78 plain overlayers, and in 33 of 76 rebuilt layers. Those 33 differed by a median 3% of the mean reaction energy (0.04 eV), and four by over 10%. On the same structures and one k-point, VASP differed from our DFT code by a mean 0.7% in both 173 reaction energies (0.01 eV) and 100 removal energies (0.03 eV).", "lowest_structure_in_r²SCAN+rVV10": "The added atoms lie on the surface, and break none of its back bonds.", "reaction_energies_eV (negative is downhill)": [{"reaction": "1/2 H₂(g) → H(surface)", "mean_from_the_starting_surface": {"r²SCAN+rVV10": -2.08, "RPBE": -1.87, "rev-vdW-DF2": -1.96, "HSE06": -2.13}, "methods_on_its_sign": "they agree", "mean_from_2_to_4_in_the_cell": {"r²SCAN+rVV10": -2.07, "RPBE": -1.87, "rev-vdW-DF2": -1.95, "HSE06": -2.12}}, {"reaction": "H(g) → H(surface)", "mean_from_the_starting_surface": {"r²SCAN+rVV10": -4.41, "RPBE": -4.16, "rev-vdW-DF2": -4.38, "HSE06": -4.39}, "methods_on_its_sign": "they agree"}], "taking_off_an_atom": {"about": "The energy to take one atom of the surface into the gas, alone or with ligands from within 5 Å. PET-MAD-S ranked up to 12 unlike atoms that have enough within that reach, mostly with only their own and the nearest others, and DFT relaxed what the easiest of those left behind. That had no further search, so each value is an upper bound on its reaction's energy in this cell. A lone atom was taken from a modified site. Bonds and moves are net changes, since a like atom can drop into the hole. Only these products were tried.", "from_this_surface": [{"leaves_as": "CH(g)", "its_unpaired_electrons_in_r²SCAN+rVV10": 1, "energy_eV": {"r²SCAN+rVV10": 10.19, "RPBE": 9.82, "rev-vdW-DF2": 10.57, "HSE06": 10.65}, "methods_on_the_sign": "they agree", "bonds_cut": {"C–C": 3}, "its_ligands": "It had 1 of its 1 ligand already.", "atoms_tried": 5, "largest_move_of_the_rest_Å": 0.4, "doubts": ["Some of these results are doubtful; see the notes after them."], "notes_on_the_results": {"doubts": ["In r²SCAN+rVV10 the program warned of: unconfirmed state.", "In RPBE the program warned of: unconfirmed state.", "In rev-vdW-DF2 the program warned of: unconfirmed state."]}}, {"leaves_as": "CH₂(g)", "its_unpaired_electrons_in_r²SCAN+rVV10": 2, "energy_eV": {"r²SCAN+rVV10": 10.08, "RPBE": 9.58, "rev-vdW-DF2": 10.38, "HSE06": 10.51}, "methods_on_the_sign": "they agree", "bonds_cut": {"C–C": 3, "C–H": 2}, "its_ligands": "It had none of its 2 ligands, and took 2 from other atoms.", "atoms_tried": 5, "largest_move_of_the_rest_Å": 0.59, "doubts": ["Some of these results are doubtful; see the notes after them."], "notes_on_the_results": {"doubts": ["In r²SCAN+rVV10 the program warned of: unconfirmed state.", "In RPBE the program warned of: unconfirmed state.", "In rev-vdW-DF2 the program warned of: unconfirmed state."]}}, {"leaves_as": "CH₄(g)", "its_unpaired_electrons_in_r²SCAN+rVV10": 0, "energy_eV": {"r²SCAN+rVV10": 9.31, "RPBE": 8.59, "rev-vdW-DF2": 9.48, "HSE06": 9.77}, "methods_on_the_sign": "they agree", "bonds_cut": {"C–C": 3, "C–H": 4}, "its_ligands": "It had none of its 4 ligands, and took 4 from other atoms.", "atoms_tried": 2, "largest_move_of_the_rest_Å": 0.57, "doubts": ["Some of these results are doubtful; see the notes after them."], "notes_on_the_results": {"doubts": ["In r²SCAN+rVV10 the program warned of: unconfirmed state.", "In RPBE the program warned of: unconfirmed state.", "In rev-vdW-DF2 the program warned of: unconfirmed state."]}}], "from_the_starting_surface": [{"leaves_as": "C(g)", "its_unpaired_electrons_in_r²SCAN+rVV10": 2, "energy_eV": {"r²SCAN+rVV10": 9.87, "RPBE": 9.75, "rev-vdW-DF2": 10.45, "HSE06": 10.34}, "methods_on_the_sign": "they agree", "bonds_cut": {"C–C": 3}, "atoms_tried": 3, "largest_move_of_the_rest_Å": 0.55, "doubts": ["Some of these results are doubtful; see the notes after them."], "notes_on_the_results": {"doubts": ["In r²SCAN+rVV10 the program warned of: unconfirmed state.", "In RPBE the program warned of: unconfirmed state.", "In rev-vdW-DF2 the program warned of: unconfirmed state."]}}]}, "the_modified_layer": {"about": "All in r²SCAN+rVV10, as means over each group. For the surface's own atoms, two numbers are the values before and after the modification. Bonds are judged by distance. A back bond joins two of the starting surface's atoms, other than H and terminal groups, and counts as broken once it's 25% longer or another atom has gone into it. ICOHP (more negative for a stronger covalent bond, and not a bond energy) and the bond order ICOBI come from our DFT code's own, still provisional projection, and compare only between bonds of the same elements. Bader's charges are left out where their basins are in doubt. Löwdin's depend on the projection, and show only trends.", "added_atoms": [{"atoms": "4 H, bonded to 1 C", "height_over_those_Å": 1.0, "Bader_charge_e": 0.03, "Löwdin_charge_e": 0.2, "H–C": {"length_Å": 1.09, "ICOHP_eV": -8.33, "ICOBI": 0.91}}], "lowest_and_highest_added_atom_over_the_starting_top_Å": [1.11, 1.13], "mean_distance_to_the_nearest_like_added_atom_Å": {"H": 2.48}, "the_surface's_atoms": [{"atoms": "4 C, bonded to 1 H of the added atoms", "rise_Å": 0.13, "Bader_charge_e": [-0.04, 0.03], "change_of_Löwdin_charge_e": -0.14, "size_of_the_Hirshfeld_moment_μB": [0.26, 0], "back_bonds_an_atom": {"before": 3.0, "kept": 3.0}, "kept_back_bonds": {"to": "C", "length_Å": [1.469, 1.559], "ICOHP_eV": [-12.84, -10.18], "ICOBI": [1.185, 0.959]}}], "broken_back_bonds_in_the_cell": 0, "the_cell's_net_and_summed_absolute_moments_μB": {"before": [0.0, 4.2], "after": [-0.0, 2.2]}}, "levels_eV": {"about": "The edges are the highest filled and lowest empty levels on the mesh, from the vacuum over the top face. The whole slab's are often states of its untreated back. They are a thin slab's, which may be surface states, and aren't the bulk's ionisation energy or electron affinity.", "edges": {"r²SCAN+rVV10": {"before": {"whole_slab": [-5.97, -4.09]}, "after": {"whole_slab": [-5.41, -3.54]}}, "HSE06": {"before": {"whole_slab": [-6.35, -3.8]}, "after": {"whole_slab": [-5.77, -3.2]}}}, "rise_of_the_vacuum_level_over_the_held_atoms'_potential": {"r²SCAN+rVV10": -0.74, "RPBE": -0.76, "rev-vdW-DF2": -0.77, "HSE06": -0.77}}, "other_structures": {"others_that_r²SCAN+rVV10_relaxed_to_within_0.01_to_0.2_eV_a_cell": 1}, "structure": {"about": "Relaxed in r²SCAN+rVV10, in Cartesian Å, and without its 64 deepest atoms.", "cell": [[10.062, 0.0, 0.0], [0.0, 10.062, 0.0], [0.0, 0.0, 27.0]], "added": ["H 7.55 3.77 10.16", "H 2.52 3.77 10.16", "H 7.55 1.28 10.14", "H 2.52 1.28 10.14"], "others": ["C 7.55 3.34 9.16", "C 2.52 3.34 9.16", "C 7.55 1.73 9.14", "C 2.52 1.73 9.14", "C 5.03 8.27 9.03", "C 0.00 8.27 9.03", "C 7.55 8.27 9.03", "C 2.52 8.27 9.03", "C 5.03 6.87 9.01", "C 0.00 6.87 9.01", "C 7.55 6.87 9.01", "C 2.52 6.87 9.01", "C 5.03 3.23 9.00", "C 0.00 3.23 9.00", "C 0.00 1.85 8.98", "C 5.03 1.85 8.98", "C 6.29 8.74 8.35", "C 8.80 8.74 8.35", "C 1.26 8.74 8.35", "C 3.77 8.74 8.35", "C 6.30 3.71 8.34", "C 8.79 3.71 8.34", "C 3.76 3.71 8.34", "C 1.27 3.71 8.34", "C 6.29 6.40 8.32", "C 3.77 6.40 8.32", "C 8.80 6.40 8.32", "C 1.26 6.40 8.32", "C 6.30 1.38 8.31", "C 8.79 1.38 8.31", "C 3.76 1.38 8.31", "C 1.27 1.38 8.31", "C 6.29 5.04 7.53", "C 3.77 5.04 7.53", "C 8.80 5.04 7.53", "C 1.26 5.04 7.53", "C 3.77 0.02 7.53", "C 6.29 0.02 7.53", "C 8.80 0.02 7.53", "C 1.26 0.02 7.53", "C 6.31 2.56 7.30", "C 8.78 2.56 7.30", "C 1.28 2.56 7.30", "C 3.75 2.56 7.30", "C 6.29 7.60 7.27", "C 8.80 7.60 7.27", "C 3.77 7.60 7.27", "C 1.26 7.60 7.27", "C 5.03 5.04 6.59", "C 0.00 5.04 6.59", "C 5.03 0.01 6.59", "C 0.00 0.01 6.59", "C 7.55 5.04 6.59", "C 2.52 5.04 6.59", "C 7.55 0.01 6.59", "C 2.52 0.01 6.59", "C 5.03 2.56 6.46", "C 0.00 2.56 6.46", "C 5.03 7.59 6.44", "C 7.55 7.60 6.44", "C 2.52 7.60 6.44", "C 0.00 7.59 6.44", "C 7.55 2.56 6.44", "C 2.52 2.56 6.44", "C 5.03 1.26 5.69", "C 0.00 1.26 5.69", "C 5.03 6.29 5.68", "C 0.00 6.29 5.68", "C 7.55 6.29 5.68", "C 2.52 6.29 5.68", "C 7.55 1.26 5.68", "C 2.52 1.26 5.68", "C 5.03 3.82 5.57", "C 0.00 3.82 5.57", "C 5.03 8.85 5.56", "C 0.00 8.85 5.56", "C 7.55 8.85 5.56", "C 7.55 3.82 5.56", "C 2.52 3.82 5.56", "C 2.52 8.85 5.56"]}, "run_times": ["r²SCAN+rVV10 relaxation of the starting surface in our DFT code, with other functionals' single points (144 atoms): 2,129 s on 16 vCPUs (AMD EPYC).", "r²SCAN+rVV10 relaxations of a gas in our DFT code, with other functionals' single points, 6 runs (1 to 5 atoms): 29 to 1,543 s each on 8 vCPUs (AMD EPYC).", "relaxations with the treatment undone, on the learned potential PET-MAD-S (1.6): 64 s on 16 vCPUs (Intel Xeon).", "r²SCAN+rVV10 relaxations of the surfaces that products leave behind, in our DFT code, with other functionals' single points, 2 runs (143 to 145 atoms): 2,890 to 23,501 s each on 16 vCPUs (AMD EPYC, Intel Xeon).", "HSE06 single points in our DFT code, from r²SCAN+rVV10's states, 2 runs (143 to 145 atoms): 88 to 216 s each on one H200.", "basin hopping on the learned potentials PET-MAD-XS and PET-MAD-S (1.6), 2 runs (148 atoms): 1,531 to 1,799 s each on 16 vCPUs (AMD EPYC, Intel Xeon).", "r²SCAN+rVV10 relaxations of a coverage's candidates in our DFT code, with other functionals' single points, 2 runs (148 atoms): 1,763 to 2,778 s each on 16 vCPUs (AMD EPYC).", "relaxations with a learned potential, and not DFT (148 atoms): 1 s on one shared H100.", "a look for atoms to remove, on the learned potential PET-MAD-S (1.6): 70 s on 16 vCPUs (Intel Xeon)."]}